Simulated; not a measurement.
{"formula": "Nb2Rh9Zn", "space_group": "P4/mmm", "property": "relaxed structure and formation energy", "method": {"name": "r²SCAN", "program": "dft", "known_error": "On alloys and other crystals with few anions or none in our tests, it missed measured formation enthalpies by 0.05 eV per atom and volumes by 1.5% on average. Its competing phases and elements may have used any of our builds. Put on one zero, their energies agreed within 0.13 meV per atom in nine of ten, but about one magnetic run in fifty ended in another state."}, "notes": ["A learned potential took the relaxation's first steps, and DFT finished it. No distortion of lower symmetry was looked for, except any that an order of spins or orbitals brings, so the crystal may be unstable against one.", "The hull is built from a list of measured and predicted phases of these elements, in the same method. Most of those were relaxed by a learned potential and then loosely by DFT, which in a few left the potential's cell as it was.", "In our tests the cohesive energies of 22 transition metals missed by 0.4 eV per atom on average, and a compound carries its elements' errors in proportion.", "The states at the Fermi level are averaged over about 0.1 eV.", "A label such as Rh1 counts that element's sites, in the structure's order.", "The formation energy is relative to bcc Nb, fcc Rh and hcp Zn.", "Our list of phases has no other structure of this formula, so none was compared."], "values": {"formation_energy_eV_per_atom": -0.442, "energy_above_hull_meV_per_atom": 19, "cohesive_energy_eV_per_atom": 5.72, "band_gap_eV": 0.0, "states_at_fermi_level_per_eV_per_atom": 0.69, "unenhanced_sommerfeld_coefficient_mJ_per_K2_per_mol_of_atoms": 1.63, "density_g_per_cm3": 11.46, "volume_Å3_per_atom": 14.22, "magnetic_order": "none", "dimensions_of_bonding": 3, "is_polar": false, "nearest_neighbours_Å": {"Nb–Rh": 2.68, "Rh–Rh": 2.71, "Rh–Zn": 2.71}, "neighbours": {"Nb": "12 Rh (4 at 2.68, 4 at 2.73 and 4 at 2.76 Å) [cuboctahedron]", "Rh1": "8 Rh at 2.71 Å and 4 Zn at 2.72 Å [cuboctahedron]", "Rh2": "8 Rh (4 at 2.71 and 4 at 2.72 Å) and 4 Nb at 2.76 Å [cuboctahedron]", "Rh3": "8 Rh (4 at 2.71 and 4 at 2.72 Å) and 4 Nb at 2.73 Å [cuboctahedron]", "Rh4": "2 Nb at 2.68 Å, 8 Rh (2 at 2.71 and 6 at 2.72 Å) and 2 Zn at 2.71 Å [cuboctahedron]", "Zn": "12 Rh (8 at 2.71 and 4 at 2.72 Å) [cuboctahedron]"}, "shortest_distances_of_other_pairs_Å": {"Nb–Zn": 3.76, "Nb–Nb": 3.85, "Zn–Zn": 3.85}, "lowest_mixture_of_other_formulas": [{"formula": "NbRh3", "space_group": "P6_3/mmc", "share_of_atoms": 0.667, "formation_energy_eV_per_atom": -0.582, "structure_is_from": "the Materials Project"}, {"formula": "RhZn", "space_group": "Pm-3m", "share_of_atoms": 0.167, "formation_energy_eV_per_atom": -0.436, "structure_is_from": "the Materials Project"}, {"formula": "Rh", "share_of_atoms": 0.167}], "energy_above_that_mixture_meV_per_atom": 19}, "structure": {"cell": {"a": 3.854, "c": 11.491}, "sites": [["Nb", "2g", 0, 0, 0.3276], ["Rh", "1c", 0.5, 0.5, 0], ["Rh", "2e", 0, 0.5, 0.5], ["Rh", "2h", 0.5, 0.5, 0.3336], ["Rh", "4i", 0, 0.5, 0.1661], ["Zn", "1a", 0, 0, 0]], "relaxed_in": "r²SCAN", "before_relaxation": {"source": "a calculated one from the Alexandria database", "space_group": "P4/mmm", "cell": {"a": 3.892, "c": 11.617}, "sites": [["Nb", "2g", 0, 0, 0.3276], ["Rh", "1c", 0.5, 0.5, 0], ["Rh", "2e", 0, 0.5, 0.5], ["Rh", "2h", 0.5, 0.5, 0.3336], ["Rh", "4i", 0, 0.5, 0.1661], ["Zn", "1a", 0, 0, 0]]}}, "notes_on_the_results": {"notes": ["No lower state came from starting with parallel or opposed spins."]}, "run_times": {"relaxation_and_ground_state": ["The learned potential PET-MAD, first guess at the structure, which DFT may not use (12 atoms): 12 s on 4 vCPUs (Intel Xeon).", "r²SCAN single point, 9 runs (12 atoms): from 13 s (196 k-points, light settings) to 36 s (243 k-points, spin-polarised, light settings) on 4 vCPUs (Intel Xeon), summing to 3.4 min.", "r²SCAN single point, 3 runs (24 atoms, spin-polarised, light settings): from 11 s (128 k-points) to 18 s (100 k-points) on 16 vCPUs, summing to 46 s.", "r²SCAN relaxation (12 atoms, 256 k-points, 5 steps): 14 s on 16 vCPUs (Intel Xeon).", "r²SCAN single point with band energies (12 atoms, 256 k-points, bands at 126 k-points): 6 s on 16 vCPUs (AMD EPYC).", "Together these used 32 vCPU-minutes."]}}